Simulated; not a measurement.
{"formula": "C19H16N2OS", "space_group": "P1", "property": "Bader charges", "method": {"name": "r²SCAN+rVV10, with Bader's analysis of the density", "program": "our DFT code", "known_error": "In our tests on over 100 crystals, our DFT code's and VASP's mean charges of an element differed by 0.01 e in the median, and by about 0.3 e at most, in perchlorates, where our DFT code's match a calculation with all the electrons."}, "notes": ["Sites are numbered by element in the order of the structure's list, and are given only where an element's atoms differ by 0.05 e or more.", "A Bader charge is not an oxidation state: in a salt it's usually smaller, and in an alloy it also counts how the atoms share the space.", "Our own script averages the atoms' charges, and gives any maximum of the density on a bond between two like atoms of a non-metal or metalloid to those atoms.", "The remaining notes are on the crystal's structure and ground state.", "In a crystal of molecules, the gap in r²SCAN+rVV10 was typically 35 to 45% narrower than by G₀W₀ in our tests."], "values": {"mean_charges_e": {"C": 0.1, "H": 0.12, "O": -1.16, "N": -1.3, "S": -0.02}, "charges_of_unlike_sites_e": {"C1": -0.04, "C2": -0.04, "C3": 0.53, "C4": -0.01, "C5": -0.03, "C6": -0.04, "C7": -0.05, "C8": -0.03, "C9": -0.01, "C10": 0.52, "C11": 0.39, "C12": 0.29, "C13": -0.03, "C14": -0.05, "C15": -0.05, "C16": 0.63, "C17": -0.01, "C18": -0.04, "C19": -0.05, "H1": 0.05, "H2": 0.03, "H3": 0.05, "H4": 0.09, "H5": 0.05, "H6": 0.05, "H7": 0.08, "H8": 0.07, "H9": 0.04, "H10": 0.03, "H11": 0.07, "H12": 0.58, "H13": 0.1, "H14": 0.03, "H15": 0.49, "H16": 0.08}, "mean_basin_volumes_Å3": {"C": 10.1, "H": 6.1, "O": 16.3, "N": 14.8, "S": 30.5}}, "structure": {"cell": {"a": 4.389, "b": 6.881, "c": 12.756, "alpha": 76.65, "beta": 87.67, "gamma": 85.85}, "sites": [["C", "1a", 0, 0, 0], ["C", "1a", 0.002, 0.238, 0.3586], ["C", "1a", 0.1258, 0.6887, 0.945], ["C", "1a", 0.151, 0.8077, 0.0219], ["C", "1a", 0.2776, 0.496, 0.963], ["C", "1a", 0.3244, 0.7298, 0.1148], ["C", "1a", 0.4447, 0.425, 0.0542], ["C", "1a", 0.4684, 0.5419, 0.1308], ["C", "1a", 0.4999, 0.7127, 0.4285], ["C", "1a", 0.513, 0.6737, 0.5519], ["C", "1a", 0.5353, 0.8848, 0.5731], ["C", "1a", 0.6356, 0.9963, 0.7381], ["C", "1a", 0.6772, 0.896, 0.3902], ["C", "1a", 0.7048, 0.9932, 0.4736], ["C", "1a", 0.8106, 0.9713, 0.2898], ["C", "1a", 0.8155, 0.9339, 0.839], ["C", "1a", 0.8311, 0.0637, 0.9093], ["C", "1a", 0.8664, 0.1637, 0.4592], ["C", "1a", 0.9732, 0.1428, 0.2746], ["H", "1a", 0.0231, 0.097, 0.0548], ["H", "1a", 0.0829, 0.2029, 0.1974], ["H", "1a", 0.1338, 0.3693, 0.346], ["H", "1a", 0.258, 0.4089, 0.9029], ["H", "1a", 0.2619, 0.743, 0.4035], ["H", "1a", 0.3404, 0.8209, 0.1732], ["H", "1a", 0.3071, 0.9588, 0.5774], ["H", "1a", 0.3124, 0.6018, 0.5919], ["H", "1a", 0.5599, 0.2767, 0.0687], ["H", "1a", 0.5947, 0.5824, 0.3999], ["H", "1a", 0.6016, 0.4815, 0.2021], ["H", "1a", 0.7209, 0.4311, 0.6349], ["H", "1a", 0.715, 0.2111, 0.8884], ["H", "1a", 0.7953, 0.895, 0.2247], ["H", "1a", 0.8255, 0.7483, 0.7002], ["H", "1a", 0.8924, 0.2369, 0.5246], ["O", "1a", 0.7849, 0.5567, 0.5895], ["N", "1a", 0.6814, 0.8716, 0.6736], ["N", "1a", 0.9594, 0.7548, 0.8552], ["S", "1a", 0.3965, 0.2024, 0.7127]], "relaxed_in": "r²SCAN+rVV10", "starting_structure": "a measured one from the Crystallography Open Database"}, "ground_state": {"method": "r²SCAN+rVV10", "program": "our DFT code", "energy_above_hull_meV_per_atom": 185, "magnetic_order": "none"}, "run_times": {"this_property": ["Our DFT code, r²SCAN+rVV10 single point with Bader charges (39 atoms, 120 k-points): 32 s on 16 vCPUs (AMD EPYC)."]}}